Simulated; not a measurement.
{"series": "Responses to fields and strains: AlN with 2n Mg on cation sites and n Ta on cation sites, in a cell of 48 formula units, as a film at -1% strain", "what_changes": "the number n", "about": "These values are gathered from the members' own records, and the series may have further members that aren't given here. A pair of members is compared in the methods that have both. The methods disagree on it if two put it in opposite orders, each by more than any stated margin, and it's otherwise too close to tell if one is within that margin. Signs are counted likewise. A percentage is null where the mean size is within the margin. Agreement between methods doesn't show that they're right.", "quantities": [{"quantity": "the wurtzite phase's static permittivity along c", "methods_and_checks": ["DFT, for one domain at 0 K, from structures that the learned potential PET-MAD proposed. Each functional has its own relaxations. Against measurements, the static permittivity of stress-free cells in r²SCAN+rVV10 had errors of −35 to +15% (9 values) in AlN and its alloys."], "members": [{"member": "n = 0 (Al48N48)", "r²SCAN+rVV10": 8.97, "r²SCAN": 9.0, "PBEsol": 9.59, "LDA": 9.34}, {"member": "n = 4 (Al36Mg8Ta4N48)", "r²SCAN+rVV10": 10.04, "r²SCAN": 10.06, "PBEsol": 10.79, "LDA": 10.55}, {"member": "n = 6 (Al30Mg12Ta6N48)", "r²SCAN+rVV10": 10.83, "r²SCAN": 10.82, "PBEsol": 11.68, "LDA": 11.52}], "agreement": {"margin": 0.05, "all methods": {"on_each_member's_sign": {"agree": 3, "disagree": 0}, "on_each_pair's_order": {"agree": 3, "disagree": 0}}, "r²SCAN against r²SCAN+rVV10": {"on_each_member's_sign": {"agree": 3, "disagree": 0}, "on_each_pair's_order": {"agree": 3, "disagree": 0}, "mean_difference": 0.0133, "mean_absolute_difference_as_percent_of_the_mean_size": 0.2, "mean_absolute_difference_in_changes_between_members_as_percent_of_their_mean_size": 2.2}, "PBEsol against r²SCAN+rVV10": {"on_each_member's_sign": {"agree": 3, "disagree": 0}, "on_each_pair's_order": {"agree": 3, "disagree": 0}, "mean_difference": 0.74, "mean_absolute_difference_as_percent_of_the_mean_size": 7.4, "mean_absolute_difference_in_changes_between_members_as_percent_of_their_mean_size": 12.4}, "LDA against r²SCAN+rVV10": {"on_each_member's_sign": {"agree": 3, "disagree": 0}, "on_each_pair's_order": {"agree": 3, "disagree": 0}, "mean_difference": 0.523, "mean_absolute_difference_as_percent_of_the_mean_size": 5.3, "mean_absolute_difference_in_changes_between_members_as_percent_of_their_mean_size": 17.2}}}, {"quantity": "the wurtzite phase's e33, in C/m²", "methods_and_checks": ["DFT, for one domain at 0 K, from structures that the learned potential PET-MAD proposed. Each functional has its own relaxations. Against measurements, the constants e of stress-free cells in r²SCAN+rVV10 had errors of −13 to +24% (14 values) in AlN and its alloys."], "members": [{"member": "n = 0 (Al48N48)", "r²SCAN+rVV10": 1.34, "r²SCAN": 1.29, "PBEsol": 1.4, "LDA": 1.46}, {"member": "n = 4 (Al36Mg8Ta4N48)", "r²SCAN+rVV10": 1.57, "r²SCAN": 1.51, "PBEsol": 1.64, "LDA": 1.73}, {"member": "n = 6 (Al30Mg12Ta6N48)", "r²SCAN+rVV10": 1.76, "r²SCAN": 1.67, "PBEsol": 1.84, "LDA": 1.98}], "agreement": {"margin": 0.015, "all methods": {"on_each_member's_sign": {"agree": 3, "disagree": 0}, "on_each_pair's_order": {"agree": 3, "disagree": 0}}, "r²SCAN against r²SCAN+rVV10": {"on_each_member's_sign": {"agree": 3, "disagree": 0}, "on_each_pair's_order": {"agree": 3, "disagree": 0}, "mean_difference": -0.0667, "mean_absolute_difference_as_percent_of_the_mean_size": 4.3, "mean_absolute_difference_in_changes_between_members_as_percent_of_their_mean_size": 9.5}, "PBEsol against r²SCAN+rVV10": {"on_each_member's_sign": {"agree": 3, "disagree": 0}, "on_each_pair's_order": {"agree": 3, "disagree": 0}, "mean_difference": 0.07, "mean_absolute_difference_as_percent_of_the_mean_size": 4.5, "mean_absolute_difference_in_changes_between_members_as_percent_of_their_mean_size": 4.8}, "LDA against r²SCAN+rVV10": {"on_each_member's_sign": {"agree": 3, "disagree": 0}, "on_each_pair's_order": {"agree": 3, "disagree": 0}, "mean_difference": 0.167, "mean_absolute_difference_as_percent_of_the_mean_size": 10.7, "mean_absolute_difference_in_changes_between_members_as_percent_of_their_mean_size": 23.8}}}, {"quantity": "the wurtzite phase's d33 with its plane clamped, in pm/V", "methods_and_checks": ["DFT, for one domain at 0 K, from structures that the learned potential PET-MAD proposed. Each functional has its own relaxations. Against measurements, the constants d of stress-free cells in r²SCAN+rVV10 had errors of −22 to +28% (9 values) in AlN and its alloys."], "members": [{"member": "n = 0 (Al48N48)", "r²SCAN+rVV10": 3.23, "r²SCAN": 3.13, "PBEsol": 3.67, "LDA": 3.65}, {"member": "n = 4 (Al36Mg8Ta4N48)", "r²SCAN+rVV10": 5.02, "r²SCAN": 4.83, "PBEsol": 5.71, "LDA": 5.79}, {"member": "n = 6 (Al30Mg12Ta6N48)", "r²SCAN+rVV10": 6.75, "r²SCAN": 6.39, "PBEsol": 7.75, "LDA": 8.08}], "agreement": {"margin": 0.05, "all methods": {"on_each_member's_sign": {"agree": 3, "disagree": 0}, "on_each_pair's_order": {"agree": 3, "disagree": 0}}, "r²SCAN against r²SCAN+rVV10": {"on_each_member's_sign": {"agree": 3, "disagree": 0}, "on_each_pair's_order": {"agree": 3, "disagree": 0}, "mean_difference": -0.217, "mean_absolute_difference_as_percent_of_the_mean_size": 4.3, "mean_absolute_difference_in_changes_between_members_as_percent_of_their_mean_size": 7.4}, "PBEsol against r²SCAN+rVV10": {"on_each_member's_sign": {"agree": 3, "disagree": 0}, "on_each_pair's_order": {"agree": 3, "disagree": 0}, "mean_difference": 0.71, "mean_absolute_difference_as_percent_of_the_mean_size": 14.2, "mean_absolute_difference_in_changes_between_members_as_percent_of_their_mean_size": 15.9}, "LDA against r²SCAN+rVV10": {"on_each_member's_sign": {"agree": 3, "disagree": 0}, "on_each_pair's_order": {"agree": 3, "disagree": 0}, "mean_difference": 0.84, "mean_absolute_difference_as_percent_of_the_mean_size": 16.8, "mean_absolute_difference_in_changes_between_members_as_percent_of_their_mean_size": 25.9}}}, {"quantity": "the wurtzite phase's thickness coupling kt², in %", "methods_and_checks": ["DFT, for one domain at 0 K, from structures that the learned potential PET-MAD proposed. Each functional has its own relaxations. Against measurements, the coupling of stress-free cells in r²SCAN+rVV10 had errors of −4 to +94% (7 values) in AlN and its alloys."], "members": [{"member": "n = 0 (Al48N48)", "r²SCAN+rVV10": 5.2, "r²SCAN": 4.8, "PBEsol": 5.7, "LDA": 6.1}, {"member": "n = 4 (Al36Mg8Ta4N48)", "r²SCAN+rVV10": 8.2, "r²SCAN": 7.6, "PBEsol": 8.9, "LDA": 9.7}, {"member": "n = 6 (Al30Mg12Ta6N48)", "r²SCAN+rVV10": 11.0, "r²SCAN": 10.0, "PBEsol": 12.1, "LDA": 13.6}], "agreement": {"margin": 0.15, "all methods": {"on_each_member's_sign": {"agree": 3, "disagree": 0}, "on_each_pair's_order": {"agree": 3, "disagree": 0}}, "r²SCAN against r²SCAN+rVV10": {"on_each_member's_sign": {"agree": 3, "disagree": 0}, "on_each_pair's_order": {"agree": 3, "disagree": 0}, "mean_difference": -0.667, "mean_absolute_difference_as_percent_of_the_mean_size": 8.2, "mean_absolute_difference_in_changes_between_members_as_percent_of_their_mean_size": 10.3}, "PBEsol against r²SCAN+rVV10": {"on_each_member's_sign": {"agree": 3, "disagree": 0}, "on_each_pair's_order": {"agree": 3, "disagree": 0}, "mean_difference": 0.767, "mean_absolute_difference_as_percent_of_the_mean_size": 9.4, "mean_absolute_difference_in_changes_between_members_as_percent_of_their_mean_size": 10.3}, "LDA against r²SCAN+rVV10": {"on_each_member's_sign": {"agree": 3, "disagree": 0}, "on_each_pair's_order": {"agree": 3, "disagree": 0}, "mean_difference": 1.67, "mean_absolute_difference_as_percent_of_the_mean_size": 20.5, "mean_absolute_difference_in_changes_between_members_as_percent_of_their_mean_size": 29.3}}}, {"quantity": "the wurtzite phase's C33, in GPa", "methods_and_checks": ["DFT, for one domain at 0 K, from structures that the learned potential PET-MAD proposed. Each functional has its own relaxations. Against measurements, the stiffness of stress-free cells in r²SCAN+rVV10 had errors of −16 to +14% (19 values) in AlN and its alloys."], "members": [{"member": "n = 0 (Al48N48)", "r²SCAN+rVV10": 414.0, "r²SCAN": 413.0, "PBEsol": 383.0, "LDA": 401.0}, {"member": "n = 4 (Al36Mg8Ta4N48)", "r²SCAN+rVV10": 313.0, "r²SCAN": 313.0, "PBEsol": 287.0, "LDA": 299.0}, {"member": "n = 6 (Al30Mg12Ta6N48)", "r²SCAN+rVV10": 260.0, "r²SCAN": 261.0, "PBEsol": 237.0, "LDA": 245.0}], "agreement": {"margin": 1.5, "all methods": {"on_each_member's_sign": {"agree": 3, "disagree": 0}, "on_each_pair's_order": {"agree": 3, "disagree": 0}}, "r²SCAN against r²SCAN+rVV10": {"on_each_member's_sign": {"agree": 3, "disagree": 0}, "on_each_pair's_order": {"agree": 3, "disagree": 0}, "mean_difference": 0.0, "mean_absolute_difference_as_percent_of_the_mean_size": 0.2, "mean_absolute_difference_in_changes_between_members_as_percent_of_their_mean_size": 1.3}, "PBEsol against r²SCAN+rVV10": {"on_each_member's_sign": {"agree": 3, "disagree": 0}, "on_each_pair's_order": {"agree": 3, "disagree": 0}, "mean_difference": -26.7, "mean_absolute_difference_as_percent_of_the_mean_size": 8.1, "mean_absolute_difference_in_changes_between_members_as_percent_of_their_mean_size": 5.2}, "LDA against r²SCAN+rVV10": {"on_each_member's_sign": {"agree": 3, "disagree": 0}, "on_each_pair's_order": {"agree": 3, "disagree": 0}, "mean_difference": -14.0, "mean_absolute_difference_as_percent_of_the_mean_size": 4.3, "mean_absolute_difference_in_changes_between_members_as_percent_of_their_mean_size": 1.3}}}]}